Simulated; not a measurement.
{"formula": "Ba3Pt2ScO9", "space_group": "P-3m1", "property": "plasma frequency and Fermi velocity", "method": {"name": "r²SCAN", "program": "The DFT code and BoltzTraP2 26.3.1", "known_error": "In our tests on 28 metals, its plasma frequencies missed the measured ones by 13% in the median and were mostly too high, most of all in the magnets Fe and FeSn, at 1.7 and 2.6 times the measured."}, "notes": ["BoltzTraP2 interpolated the bands from 336 irreducible k-points. The sums over the Fermi surface are at 300 K, without spin–orbit coupling. The plasma frequency is Drude's, unscreened. All electrons are taken to have one mean free path λ, which isn't calculated. Correlations that make electrons heavier are left out.", "These are the figures of the magnetic order that is given, and can change much with that order.", "The remaining notes are on the crystal's structure and ground state.", "Without a U, r²SCAN can turn an insulating oxide or halide with moments into a metal.", "r²SCAN can give a metal moments that are too large, or that the real one lacks, and can choose the wrong order."], "caution": "The crystal's structure or ground state is in some doubt; see the notes after the results.", "values": {"plasma_frequency_eV": 1.2, "rms_fermi_velocity_1e5_m_per_s": 1.12, "resistivity_times_mean_free_path_1e-16_ohm_m2": 41.3, "lowest_plasma_frequency_eV": 1.16, "highest_plasma_frequency_eV": 1.26, "resistivity_times_mean_free_path_along_best_axis_1e-16_ohm_m2": 36.1, "resistivity_times_mean_free_path_along_worst_axis_1e-16_ohm_m2": 44.5, "spin_polarisation_of_current_percent": -99}, "structure": {"cell": {"a": 5.752, "c": 7.056}, "sites": [["Ba", "1a", 0, 0, 0], ["Ba", "2d", "1/3", "2/3", 0.328], ["Pt", "2d", "1/3", "2/3", 0.8313], ["Sc", "1b", 0, 0, 0.5], ["O", "3e", 0.5, 0, 0], ["O", "6i", 0.1713, 0.8287, 0.6709]], "relaxed_in": "r²SCAN", "starting_structure": "a calculated one from the Alexandria database"}, "ground_state": {"method": "r²SCAN", "program": "dft", "energy_above_hull_meV_per_atom": 57, "magnetic_order": "ferromagnetic"}, "notes_on_the_results": {"notes": ["The plasma frequency is 1.16 eV in the ab plane and 1.26 along c, with a root mean square of 1.20.", "The resistivity times λ is 44.5 × 10⁻¹⁶ Ω m² in the ab plane and 36.1 along c, with a harmonic mean of 41.3.", "The mean plasma frequency is 0.09 eV for the majority spin and 1.19 eV for the minority spin, which add in squares. In these sums the two spins have 0.01 and 0.58 states per eV and atom, with root-mean-square velocities of 0.67 and 1.12 × 10⁵ m/s. With one relaxation time, the current's spin polarisation is 99%, in favour of the minority spin.", "The remaining notes are on the crystal's structure and ground state.", "The Pt ions lie on a symmetry axis and, by a rough count from the net moment, may have their d level partly filled. Uniform strains that split it led to no clearly lower state, but no run started from a Jahn–Teller distortion that alternates from ion to ion. So r²SCAN could have missed a gap that needs such a distortion, or an order of the orbitals or charges.", "The ground state's Fermi level lies about 0.2 eV below a gap of about 0.9 eV, with 1 hole between them for every 15 atoms.", "The moments vanish in a run with spin–orbit coupling, so the magnetic order that is given may exist only without it."]}, "run_times": {"this_property": ["r²SCAN single point with band energies, 5 runs (15 atoms, 525 k-points, spin-polarised): from 22 s (bands at 131 k-points) to 45 s (bands at 320 k-points) on 16 vCPUs (AMD EPYC), summing to 2.6 min.", "BoltzTraP2, band interpolation and Boltzmann transport, 3 runs (15 atoms): from 3 s (10 bands, 55 irreducible k-points) to 6 s (11 bands, 336 irreducible k-points) on 4 vCPUs (AMD EPYC), summing to 12 s.", "Together these used 43 vCPU-minutes."]}}